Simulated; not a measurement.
{"step": "Al(CH3)2Cl* + IrF6* → Al(CH3)2ClF* + IrF5*", "face": "IrAl(110)", "about": "Part of a network of reactions for the thermal atomic layer deposition of IrAl on itself. The slab was cut from the crystal at rev-vdW-DF2's lattice (a = 3.006 Å), and is 6.5 Å thick, with its lowest 50% of atoms held and Al and Ir outermost. In rev-vdW-DF2 it had the lowest surface energy, by only 1 to 3%, of 8 endings of 5 low-index faces that aren't polar, each in its smallest cell, at chemical potentials midway between those of the film's equilibria with its two neighbouring solids. In rev-vdW-DF2's tests of this slab with Cl, CO and an adatom, a finer k-mesh than the energies' moved an energy of adsorption by up to 0.04 eV (2.2%), a wider cell (where the site was the same) by 0.02 eV (1.0%), and more held layers by 0.08 eV (4.1%), where the percentages are of those energies' mean size.", "method": "Plane-wave PAW DFT in our DFT code. rev-vdW-DF2 made the structures and vibrations, from starts that learned potentials proposed, and r²SCAN+rVV10, optB88-vdW and RPBE are single points on those structures. optB88-vdW is close kin to rev-vdW-DF2, so their agreement shows little, and RPBE has no dispersion, so it binds large fragments too weakly. A star marks what is adsorbed. Each fragment is alone in its cell on a clean face, where a film that grows is crowded and rough. Energies are electronic, with no zero-point energy unless they say so. The slab is Al56Ir56, with its lowest 56 atoms held, in a cell of 1.79 nm² by 25 Å, with a dipole correction. Its k-mesh is 2×2 shifted for structures and 2×2 shifted for energies, which are extrapolated from a Gaussian smearing of 0.2 eV. Each energy had a search for lower electronic states. rev-vdW-DF2's also tested for a magnet, and the other methods have spin only where it found one. Wavenumbers are with the slab held still, so by the reduced mass the stretch of a bond to one of its atoms is too low, by up to about half where that atom is much the lighter. Reactants and products are each at their lowest found, and apart, from runs that aren't among those timed here. For a metal complex that any cycle doses, a whole silane, H2, O2, O3 and N2O, that is only among the forms in which it lands from the gas. Atoms count as bonded within 1.22 times the sum of their covalent radii plus 0.1 Å, and hollows of different stacking aren't told apart.", "search": "The learned potential PET-MAD began 36 scans and 80 guesses with the bonds half made, and refined the lowest, which it also tried at 24 other places. Another learned potential climbed from 32 copies of the lowest tops. DFT tried 1 of the lowest paths, and a lower one may exist. Moves between sites and conformers are taken to be faster than the step. One calculator jumped between all these structures, which is the likely cause of any warning on its trajectory's energy.", "known_errors": ["Against 15 barriers of small molecules on Ru, Rh, Ir and NiAl, derived from measurements (three are those of functionals that match molecular beams, one of them RPBE), the mean absolute error was 0.41 eV (46% of the mean size) in rev-vdW-DF2, 0.50 (55%) in r²SCAN+rVV10, 0.35 (39%) in optB88-vdW and 0.16 (18%) in RPBE. On average rev-vdW-DF2 put the 7 from the gas 0.56 eV (77%) too low, the 5 splittings on the surface 0.29 eV (31%) too low and the 3 recombinations 0.28 eV (22%) too high. In rev-vdW-DF2, 29 differences between them of over 0.2 eV (0.87 on average) were 58% off, and 86% had the right sign. So rev-vdW-DF2 missed our pass mark (0.2 eV and 25%, with differences under 50% off and 85% right in sign). RPBE met it. Trends between faces are barely tested. No measured case had a halogen, a precursor or a large ligand, or was on Mo or a silicide.", "In all 26 whole reactions that were checked against tabulated enthalpies (of metal halides, carbonyls and RuO₄), all four methods put the way from the gaseous precursor to the film too far uphill, by a mean 1.6 to 1.9 eV a molecule (47% to 57% of the mean size). Their spread doesn't show this error, and how it's shared among the steps is unknown.", "A random 162 steps were searched again on PET-MAD alone, about three times as hard and from another seed. In rev-vdW-DF2 its top was over 0.1 eV lower (about 14% of a typical barrier) in 24, and that much higher in 11. Only 10 of the lower ones were converged saddles that lead to the products, and those were at most 0.5 eV lower.", "As a test of the program alone, VASP made r²SCAN+rVV10 single points on the same structures for 1099 steps of smaller fragments without spin. Its barriers differed from our DFT code's by a mean 0.004 eV (0.6% of their mean size), and by at most 0.03."], "outcome": "The top is a saddle that was converged on DFT's forces, with a negative curvature along its mode. DFT relaxations from its two sides gave the structures before and after it. Those could stop at 0.05 eV/Å, so either may be a shelf and no true minimum.", "top_above_the_reactants_eV": {"rev-vdW-DF2": 0.28, "r²SCAN+rVV10": 0.25, "optB88-vdW": 0.45, "RPBE": 0.26, "range": "0.20 eV, 65% of their mean size (0.20 eV without RPBE)"}, "reaction_energy_eV": {"rev-vdW-DF2": -2.45, "r²SCAN+rVV10": -2.45, "optB88-vdW": -2.27, "RPBE": -2.44, "range": "0.18 eV, 7% of their mean size (0.18 eV without RPBE)", "signs": "agree"}, "rates": {"about": "By transition-state theory, at kT/h over the highest in free energy of the top and the two sides, with no tunnelling, diffusion or count of equivalent paths. Where two fragments meet, a constant is per site, and is to be multiplied by both coverages. The adsorbate's atoms vibrate harmonically on a rigid slab, with imaginary modes and those under 50 cm⁻¹ raised to that, which understates the entropy of what is loosely bound.", "°C": [200, 300, 400], "forward": {"rev-vdW-DF2_zero_point_change_to_the_top_eV": -0.01, "rev-vdW-DF2_prefactor_over_the_top_at_300_°C_per_s": "5.9e+12", "log10_rate_constant_per_s": {"rev-vdW-DF2": [9.8, 10.3, 10.7], "r²SCAN+rVV10": [10.2, 10.7, 11.0], "optB88-vdW": [8.1, 8.9, 9.5], "RPBE": [10.1, 10.5, 10.9], "range": [2.1, 1.8, 1.5], "range_without_RPBE": [2.1, 1.8, 1.5]}}, "backward": {"rev-vdW-DF2_zero_point_change_to_the_top_eV": -0.02, "rev-vdW-DF2_prefactor_over_the_top_at_300_°C_per_s": "1.2e+13", "log10_rate_constant_per_s": {"rev-vdW-DF2": [-15.8, -10.8, -7.2], "r²SCAN+rVV10": [-15.4, -10.4, -6.9], "optB88-vdW": [-15.6, -10.6, -7.1], "RPBE": [-15.5, -10.5, -7.0], "range": [0.4, 0.4, 0.3], "range_without_RPBE": [0.4, 0.4, 0.3]}}}, "in_rev-vdW-DF2": {"apart": {"Al(CH3)2Cl*": "Al to 2 Al and 2 Ir; C to 1 Ir; Cl to 1 Al", "IrF6*": "Ir to 1 Al and 1 Ir; F to 1 Al (×3); F to 1 Al and 1 Ir", "Al(CH3)2ClF*": "Al to 2 Al and 2 Ir; C to 1 Ir (×2); Cl to 1 Al", "IrF5*": "Ir to 1 Ir; F to 1 Al (×4)"}, "along_the_path": {"before": {"eV_against_the_top_on_the_structures_mesh": -0.1, "parting_Ir11–F13_Å": 2.23, "forming_Al1–F13_Å": 3.33, "bonded": "Al to 1 Al and 2 Ir; C to 1 Ir; Cl to 1 Ir; Ir to 1 Ir; F to 1 Al (×3)"}, "top": {"eV_against_the_top_on_the_structures_mesh": 0.0, "parting_Ir11–F13_Å": 2.27, "forming_Al1–F13_Å": 2.48, "bonded": "Al to 1 Al and 1 Ir; C to 1 Ir; Cl to 1 Ir; Ir to 1 Ir; F to 1 Al (×3)"}, "after": {"eV_against_the_top_on_the_structures_mesh": -2.7, "parting_Ir11–F13_Å": 3.64, "forming_Al1–F13_Å": 1.81, "bonded": "Al to 2 Al and 1 Ir; C to 1 Al and 1 Ir; Cl to 1 Al and 1 Ir; Ir to 2 Al and 1 Ir; F to 1 Al (×4)"}}, "at_the_top": {"bonds_to_the_slab_Å": {"Al1–Ir(s)": [2.52], "Al1–Al(s)": [2.82], "C2–Ir(s)": [2.3], "Cl10–Ir(s)": [2.5], "Ir11–Ir(s)": [2.92], "F12–Al(s)": [1.79], "F13–Al(s)": [1.82], "F15–Al(s)": [1.77]}, "own_bonds_Å": {"Al1–C2": 2.17, "Al1–H4": 1.94, "Al1–C6": 1.95, "Al1–Cl10": 2.34, "Ir11–F12": 2.12, "Ir11–F13": 2.27, "Ir11–F14": 1.89, "Ir11–F15": 2.29, "Ir11–F16": 1.89, "Ir11–F17": 1.92}, "bader_charge_e": -1.88, "bader_charges_e": {"Al1": 2.17, "C2": -0.49, "C6": -0.72, "Cl10": -0.65, "Ir11": 1.67, "F12": -0.79, "F13": -0.84, "F14": -0.51, "F15": -0.81, "F16": -0.5, "F17": -0.57}, "work_function_eV": {"clean": 5.18, "with_it": 5.89}, "d_band_centre_of_the_bonded_atoms_when_clean_eV": -1.7, "largest_move_of_a_slab_atom_Å": 0.38, "wavenumbers_cm-1": "41i 49 51 57 70 78 86 89 102 122 144 168 178 193 204 207 212 218 224 230 234 250 257 263 284 294 352 420 430 463 469 582 609 618 648 664 710 740 835 1179 1310 1351 1387 1396 1438 2644 2900 2943 2967 3019 3039", "structure_Å": "Al1 0.00 0.00 2.22; C2 -0.53 2.09 1.98; H3 -1.61 2.15 2.23; H4 -0.01 1.80 2.94; H5 -0.15 3.13 2.03; C6 0.81 -0.86 3.77; H7 1.31 -0.10 4.38; H8 1.57 -1.57 3.43; H9 0.06 -1.39 4.37; Cl10 -2.24 -0.67 2.34; Ir11 3.22 2.81 2.62; F12 5.14 2.59 1.77; F13 2.33 0.81 2.01; F14 3.99 1.45 3.67; F15 2.30 4.81 1.99; F16 4.13 4.20 3.50; F17 1.61 2.90 3.66; Al(s) 0.08 -1.52 -0.16; Ir(s) -0.02 1.11 -0.04; Ir(s) -2.48 -0.57 -0.15; Ir(s) 2.53 2.91 -0.22; Al(s) 4.99 1.98 0.09; Al(s) 2.52 0.31 0.27; Al(s) 2.45 5.51 0.37"}}, "notes": ["IrF6* is taken as it lands from the gas, with no full bond from its Ir to the slab. A form with one may be much lower, and may be the one in which it lands on another face.", "Whatever has over nine atoms other than H is in a wider cell than the rest. Each energy is taken against its own cell's clean slab.", "Past the top further bonds part, to give Al(CH3)2F2* + IrF4* + Cl*, so the path doesn't end at the equation's products, and any backward rate follows only from detailed balance."], "doubts": ["Some of these results are doubtful; see the notes after them."], "notes_on_the_results": {"doubts": ["IrF6* moves an atom of the slab by 1.48 Å, so it doesn't simply lie on the face as that was cut."]}, "run_times": ["a search for a fragment's poses with the learned potential PET-MAD (122 atoms): 920 s on 16 vCPUs (AMD EPYC).", "a search for a step's saddles with the learned potential PET-MAD (129 atoms): 4,821 s on 16 vCPUs (Intel Xeon).", "rev-vdW-DF2 search for a saddle and its ends in our DFT code, with the learned potential PET-MAD choosing the steps (129 atoms): 992 s on 16 vCPUs (AMD EPYC).", "rev-vdW-DF2 relaxation of a slab in our DFT code (112 atoms): 81 s on 16 vCPUs (AMD EPYC).", "rev-vdW-DF2 single point on a slab in our DFT code, with a search for lower electronic states, 3 runs (112 to 129 atoms): 57 to 1,079 s each on 16 vCPUs (AMD EPYC, Intel Xeon).", "r²SCAN+rVV10 single point on a slab in our DFT code, with a search for lower electronic states, 2 runs (112 to 129 atoms): 245 to 323 s each on 16 vCPUs (AMD EPYC, Intel Xeon).", "optB88-vdW single point on a slab in our DFT code, with a search for lower electronic states, 2 runs (112 to 129 atoms): 74 to 75 s each on 16 vCPUs (AMD EPYC).", "RPBE single point on a slab in our DFT code, with a search for lower electronic states, 2 runs (112 to 129 atoms): 50 to 53 s each on 16 vCPUs (AMD EPYC).", "searches for saddles and their ends with a learned potential, and not DFT (129 atoms): 51 s on one shared H100.", "rev-vdW-DF2 force constants of an adsorbate by finite differences in our DFT code, 3 runs (129 atoms): 1,111 to 3,586 s each on 16 vCPUs (AMD EPYC, Intel Xeon)."]}